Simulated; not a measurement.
{"formula": "Lu(BH4)3", "space_group": "Fm-3c", "property": "spin–orbit splittings at the band edges", "method": {"name": "r²SCAN with spin–orbit coupling", "program": "dft", "known_error": "In our tests on 11 semiconductors with no atom heavier than tellurium, r²SCAN's split-off energies were typically 5% under the measured ones (in Carrier and Wei, arXiv:cond-mat/0403409), while its gaps are usually too narrow, and its spin splittings have had only one test against measurement (Sakano et al., arXiv:1205.3005)."}, "notes": ["The bands, and so the gap, were made self-consistent with spin–orbit coupling, with no atom moved.", "The crystal has an inversion, which with time reversal keeps every level twofold, so no band's spins are split.", "The remaining notes are on the crystal's structure and ground state.", "The gap in r²SCAN is typically 20 to 30% too narrow, by our tests."], "structure": {"cell": {"a": 10.759}, "sites": [["Lu", "8b", 0, 0, 0], ["B", "24c", 0.25, 0, 0], ["H", "96i", 0, 0.0946, 0.1874]], "relaxed_in": "r²SCAN", "starting_structure": "a calculated one from the Materials Project"}, "values": {"r²SCAN_gap_without_the_coupling_eV": 5.14, "r²SCAN_gap_with_the_coupling_eV": 5.06, "valence_top_at": "Γ", "conduction_bottom_at": "Γ", "valence_split_off_energy_eV": 0.024, "valence_spin_splitting_meV": 0, "valence_spin_splitting_coefficient_α_eV_Å": 0, "conduction_split_off_energy_eV": 0.14, "conduction_spin_splitting_meV": 0, "conduction_spin_splitting_coefficient_α_eV_Å": 0}, "ground_state": {"method": "r²SCAN", "program": "dft", "energy_above_hull_meV_per_atom": 0, "magnetic_order": "none"}, "notes_on_the_results": {"notes": ["Without the coupling, the valence edge at Γ is a threefold level. With it, the edge there is fourfold, counting spins, and a twofold level lies 24 meV lower, which is the split-off energy.", "Without the coupling, the conduction edge at Γ is a threefold level. With it, the edge there is fourfold, counting spins, and a twofold level lies 144 meV higher, which is the split-off energy."]}, "run_times": {"this_property": ["r²SCAN+SOC single point with band energies (32 atoms, 3×3×3 k-mesh, with a search for the band edges over many further k-points): 7 s on 16 vCPUs (AMD EPYC)."]}}